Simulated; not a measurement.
{"formula": "NiC6N2H4Br2", "space_group": "Pmc2_1", "property": "surface energy and band edges", "of": {"face": "(0 2 1)", "terminations": ["H (out of NiH), with H (out of CH2Br) at 0.81 Å, C (out of C2N) at 1.06 Å, C at 1.51 Å, HBr (out of CNHBr3) at 1.73 Å, C at 1.98 Å, N at 2.81 Å, H (out of NiH) at 3.12 Å, half a plane of C at 3.33 Å, NiH at 3.48 Å, C (out of CH) at 3.71 Å, CN at 4.17 Å, CH (out of CH2Br) at 4.32 Å and C2N at 4.57 Å beneath it as cut", "HBr (out of CH2Br), with H (out of CH) at 0.68 Å, half a plane of C at 1.03 Å, Ni (out of NiH) at 1.26 Å, C at 1.41 Å, H at 1.72 Å, C at 1.99 Å, CNBr2 (out of CNHBr3) at 2.68 Å, H at 3.13 Å, CN (out of C2N) at 3.29 Å, CHBr (out of CH2Br) at 3.49 Å, CN at 3.71 Å, CH at 4.16 Å, Ni (out of NiH) at 4.41 Å and 2 C at 4.53 Å beneath it as cut"]}, "method": {"name": "r²SCAN+rVV10 on a slab", "program": "dft"}, "notes": ["The cut isn't flat, but goes round some atoms.", "The cut breaks 0.8 Ni–N (2.06 Å) bonds per nm², for the two new faces together.", "The slab's two sides differ, so its energy and stress are their means, and any pair of numbers is in the order of the terminations.", "The slab is bare and stoichiometric. A learned potential (PET-OMat) chose its cut.", "The remaining notes are on the crystal's structure and ground state.", "Without a U, the gap in r²SCAN+rVV10 of a compound with moments on an open d shell can be several times too narrow.", "r²SCAN+rVV10 can choose the wrong magnetic order, or give one to a crystal that really has none."], "caution": "Some of these results are doubtful; see the notes after them.", "values": {"mean_surface_energy_J_per_m2": null, "ionisation_energy_eV": null, "electron_affinity_eV": null}, "structure": {"cell": {"a": 3.682, "b": 7.131, "c": 15.83}, "sites": [["Ni", "2a", 0, 0.101, 0], ["C", "2a", 0, 0.1426, 0.3364], ["C", "2a", 0, 0.1591, 0.1841], ["C", "2a", 0, 0.2517, 0.2617], ["C", "2a", 0, 0.4394, 0.1123], ["C", "2a", 0, 0.448, 0.2637], ["C", "2a", 0, 0.459, 0.6872], ["N", "2a", 0, 0.0492, 0.3958], ["N", "2a", 0, 0.2512, 0.1108], ["H", "2a", 0, 0.0078, 0.1807], ["H", "2a", 0, 0.3077, 0.684], ["H", "2a", 0, 0.4772, 0.8233], ["H", "2a", 0, 0.4906, 0.5517], ["Br", "2b", 0.5, 0.1172, 0.5569], ["Br", "2b", 0.5, 0.311, 0.9386]], "relaxed_in": "r²SCAN+rVV10", "starting_structure": "a measured one from the Crystallography Open Database", "slab": {"atoms": 150, "thickness_A": 17.4, "surface_cell": {"a": 3.68, "b": 32.45, "gamma": 90.0}}}, "ground_state": {"method": "r²SCAN+rVV10", "program": "dft", "energy_above_hull_meV_per_atom": 246, "magnetic_order": "ferromagnetic", "kind_of_order_is_decided_in_this_method": false}, "notes_on_the_results": {"notes": ["As cut, the slab has an electric field inside, from a polar cut or from charge that passes between its sides, and it wasn't relaxed. Another termination of this face needn't have one. Such a field tilts a slab's levels, and makes its energy depend on its thickness. So its figures are unreliable, and none is given as a value.", "The remaining notes are on the crystal's structure and ground state.", "The magnetic order is undecided, since the lowest states are too close to rank with confidence."], "on_the_method": {"known_error": "None applies, since it gives no value."}}, "run_times": {"this_property": ["The learned potential PET-OMat, first guess at the structure, which DFT may not use (30 atoms): 10 s on 4 vCPUs (Intel Xeon).", "The learned potential PET-OMat, screening and relaxations of candidate slabs, 5 runs: from 4.0 min (at most 96 atoms, 1 face) to 11 min (at most 200 atoms, 5 faces) on 16 vCPUs (AMD EPYC), summing to 33 min.", "r²SCAN+rVV10 relaxation in a fixed cell, 4 runs (spin-polarised, cell with vacuum): from 1.8 min (60 atoms, 10 k-points, 8 steps) to 7.7 min (150 atoms, 6 k-points, 12 steps) on 16 vCPUs (Intel Xeon), summing to 17 min.", "r²SCAN+rVV10 single point, 14 runs (spin-polarised): from 18 s (30 atoms, 42 k-points) to 6.4 min (150 atoms, 6 k-points, cell with vacuum) on 16 vCPUs (Intel Xeon), summing to 27 min.", "r²SCAN+rVV10 single point with band energies, 3 runs (spin-polarised): from 17 s (30 atoms, 24 k-points, bands at 1 k-point) to 5.9 min (150 atoms, 6 k-points, bands at 14 k-points, cell with vacuum) on 16 vCPUs (Intel Xeon), summing to 8.9 min.", "HSE06 single point with band energies (30 atoms, 24 k-points, bands at 4 k-points, spin-polarised): 2.1 min on 16 vCPUs (AMD EPYC).", "HSE06 single point, 2 runs (spin-polarised, cell with vacuum): 4.1 min (60 atoms, 4 k-points) and 5.2 min (90 atoms, 2 k-points) on 16 vCPUs (Intel Xeon).", "Together these used 26 vCPU-hours.", "These runs were for 6 cuts of its faces together."]}}